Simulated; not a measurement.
{"formula": "VPd12Sn3", "space_group": "P4/mmm", "property": "magnetic ground state among collinear orders", "method": {"name": "r²SCAN", "program": "dft", "known_error": "On metals of V to Ni other than oxides and halides in our tests, it told rightly whether a magnet has a net moment or is an antiferromagnet in 82 of 96, made strong magnets' net moments 14% too large on average, and gave moments to 13 of 22 that have no magnetic order. Its competing phases and elements may have used any of our builds. Put on one zero, their energies agreed within 0.13 meV per atom in nine of ten, but about one magnetic run in fifty ended in another state."}, "notes": ["The moments are spins alone, and a site's is that within a sphere whose radius is about 0.4 of its atom's shortest bond.", "The values with spin–orbit coupling rest on a further run, with no atom moved and the spins started along c. All the others leave it out.", "Plain r²SCAN's moments in the antiferromagnetic metals that we tested were about right where the measured ones are large, but 1 to 2 μB too high where those are about 2 μB or less. Plain r²SCAN also gives moments, small or large, to many metals that have no magnetic order."], "caution": "Some of these results are doubtful; see the notes after them.", "values": {"magnetic_order": "antiferromagnetic", "kind_of_order_is_decided_in_this_method": true, "net_moment_μB_per_formula_unit": 0.0, "site_moments_μB": {"V": [1.69, -1.69]}, "with_spin_orbit": {"sizes_of_spin_moments_μB": {"V": 1.71}}, "without_it_on_the_same_k_points": {"sizes_of_spin_moments_μB": {"V": 1.71}}, "list_of_orders": [{"order": "the ground state's order (spins opposed in all of the V–V pairs at 3.97 Å and all at 15.86 Å)", "energy_meV_per_magnetic_atom": -19.5}, {"order": "spins opposed in all of the V–V pairs at 3.97 Å and none at 15.86 Å", "energy_meV_per_magnetic_atom": -16.1}, {"order": "spins opposed in none of the V–V pairs at 3.97 Å and all at 15.86 Å", "energy_meV_per_magnetic_atom": -0.7}, {"order": "parallel spins", "energy_meV_per_magnetic_atom": 0}]}, "structure": {"cell": {"a": 3.974, "c": 15.864}, "sites": [["V", "1a", 0, 0, 0], ["Pd", "1c", 0.5, 0.5, 0], ["Pd", "1d", 0.5, 0.5, 0.5], ["Pd", "2h", 0.5, 0.5, 0.2459], ["Pd", "4i", 0, 0.5, 0.1184], ["Pd", "4i", 0, 0.5, 0.3729], ["Sn", "1b", 0, 0, 0.5], ["Sn", "2g", 0, 0, 0.2465]], "relaxed_in": "r²SCAN", "starting_structure": "a calculated one from the Alexandria database"}, "ground_state": {"method": "r²SCAN", "program": "dft", "energy_above_hull_meV_per_atom": 2}, "notes_on_the_results": {"notes": ["By their coarse meshes of k-points, the list's energies can be several meV off.", "Spins are opposed in all of the V–V pairs at 3.97 Å and in none at 5.62 Å. The spins form alternating (111) layers, 2.8 Å apart.", "This is the lowest state found from seven collinear starts. The list's distances and energies, per V, are from rougher runs with fewer k-points, on the structure relaxed from parallel spins. With the full k-points, and relaxed only where that promised a gain, this state lies 14.8 meV per V below parallel spins. Relaxing this order promised next to no gain, so its structure is the one to which the parallel start relaxed. The list leaves out further states, from +55 up."]}}